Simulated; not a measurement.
{"formula": "K6H5Cl", "space_group": "C2/m", "property": "spin–orbit splittings at the band edges", "method": {"name": "r²SCAN with spin–orbit coupling", "program": "dft", "known_error": "In our tests on 11 semiconductors with no atom heavier than tellurium, r²SCAN's split-off energies were typically 5% under the measured ones (in Carrier and Wei, arXiv:cond-mat/0403409), while its gaps are usually too narrow, and its spin splittings have had only one test against measurement (Sakano et al., arXiv:1205.3005)."}, "notes": ["The bands, and so the gap, were made self-consistent with spin–orbit coupling, with no atom moved.", "The crystal has an inversion, which with time reversal keeps every level twofold, so no band's spins are split.", "Coordinates of k are in the reciprocal axes of the conventional cell.", "The remaining notes are on the crystal's structure and ground state.", "The gap in r²SCAN is typically 20 to 30% too narrow, by our tests."], "structure": {"cell": {"a": 7.115, "b": 12.331, "c": 7.101, "beta": 109.45}, "sites": [["K", "4i", 0.2382, 0, 0.7647], ["K", "8j", 0.2377, 0.1758, 0.2451], ["H", "2a", 0, 0, 0], ["H", "4g", 0, 0.3333, 0], ["H", "4h", 0, 0.167, 0.5], ["Cl", "2d", 0, 0.5, 0.5]], "relaxed_in": "r²SCAN", "starting_structure": "a calculated one from the Alexandria database"}, "values": {"r²SCAN_gap_without_the_coupling_eV": 4.3, "r²SCAN_gap_with_the_coupling_eV": 4.3, "valence_top_at": "Γ", "conduction_bottom_at": "zone-boundary point k = (0, 1, 0)", "valence_spin_splitting_meV": 0, "valence_spin_splitting_coefficient_α_eV_Å": 0, "conduction_spin_splitting_meV": 0, "conduction_spin_splitting_coefficient_α_eV_Å": 0}, "ground_state": {"method": "r²SCAN", "program": "dft", "energy_above_hull_meV_per_atom": 12, "magnetic_order": "none"}, "notes_on_the_results": {"notes": ["Without the coupling, neither edge is a threefold level that lies clear of the other bands, so no split-off energy is given."]}, "run_times": {"this_property": ["r²SCAN+SOC single point with band energies (12 atoms, 36 k-points, with a search for the band edges over many further k-points): 16 s on 16 vCPUs (Intel Xeon)."]}}